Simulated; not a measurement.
{"formula": "Nb3Cr8Al", "space_group": "P3m1", "property": "orbital make-up of the electronic states", "method": {"name": "r²SCAN, with Löwdin's projections of the states", "program": "our DFT code", "known_error": "In our tests on 61 crystals, our DFT code and VASP agreed within 0.05 eV on a centre and 1 point on a share nine times in ten, but another choice of orbitals often changes a share by 10 to 60% of itself, and typically moves a centre by 0.1 eV, or by 0.3 for an early metal's d and 0.7 for a metal's p."}, "notes": ["Our DFT code projects the states on free atoms' orbitals, made orthogonal by Löwdin's method, and our own script averages over energy, so counts and shares are approximate.", "A shell's centre is the mean energy of the middle 80% of its filled states, over all its element's atoms, and its marks are the means around their 10% and 90% points. Its count includes its share of the bonds, so a formally empty shell has one too.", "Energies are from the Fermi level, and states are counted down to −17 eV. A shell may have gaps between its marks, so its centre is a mean and needn't be a level. Weight in a distant band can pull a mark far out, and the centre too.", "Densities of states are of both spins, and are converged to about 5%, except beside narrow peaks and in dips. Those at the Fermi level are averaged over about 0.1 eV, so beside a steep edge they take in its tail.", "The rest of the states lies in shells that aren't named, such as most elements' outer s, or in no orbital, as between the atoms. Most metals' empty p shells aren't projected on, so their neighbours' counts and shares take in part of that weight.", "The remaining notes are on the crystal's structure and ground state.", "r²SCAN puts the magnetic metals Cr, Fe and Co too low in energy beside many of their compounds, so one that has been made can seem unstable, most of all where that element is among its competing phases."], "caution": "The crystal's structure or ground state is in some doubt; see the notes after the results.", "structure": {"cell": {"a": 4.846, "c": 7.955}, "sites": [["Nb", "1a", 0, 0, 0], ["Nb", "1a", 0, 0, 0.3828], ["Nb", "1b", "1/3", "2/3", 0.507], ["Cr", "1c", "2/3", "1/3", 0.4439], ["Cr", "1c", "2/3", "1/3", 0.9449], ["Cr", "3d", 0.4961, 0.5039, 0.1911], ["Cr", "3d", 0.8352, 0.1648, 0.6952], ["Al", "1b", "1/3", "2/3", 0.8792]], "relaxed_in": "r²SCAN", "starting_structure": "a calculated one from the Materials Project"}, "values": {"filled_shells": {"Nb 4d": {"electrons_per_atom": 4.2, "centre_eV": -2.24, "lower_mark_eV": -4.1, "upper_mark_eV": -0.7}, "Cr 3d": {"electrons_per_atom": 5.2, "centre_eV": -1.93, "lower_mark_eV": -3.7, "upper_mark_eV": -0.6}, "Al 3p": {"electrons_per_atom": 2.3, "centre_eV": -3.14, "lower_mark_eV": -5.1, "upper_mark_eV": -1.2}}, "states_at_the_fermi_level_per_eV_per_atom": 0.56, "mean_states_per_eV_per_atom_in_ranges_from_the_fermi_level": {"−1.5 to 0 eV": 1.13, "−0.3 to 0 eV": 0.7, "0 to 0.3 eV": 0.59, "0 to 1.5 eV": 1.05}, "shares_at_the_fermi_level_percent": {"Cr 3d": 74, "Nb 4d": 15, "Al 3p": 1, "the rest": 9}, "states_at_the_fermi_level_per_eV_per_atom_of_its_element": {"Nb 4d": 0.34, "Cr 3d": 0.63, "Al 3p": 0.07}}, "ground_state": {"method": "r²SCAN", "program": "our DFT code", "energy_above_hull_meV_per_atom": 218, "magnetic_order": "ferromagnetic", "kind_of_order_is_decided_in_this_method": false}, "notes_on_the_results": {"notes": ["Within 1.5 eV of the Fermi level the density of states, per eV and atom and averaged over about 0.1 eV, is highest (1.92) at the lower end of that range. Within 1.5 eV of the Fermi level it is lowest (0.51) at +0.10 eV.", "The remaining notes are on the crystal's structure and ground state.", "Another structure of this formula, one from the Materials Project in space group R3m, lies 23 meV per atom below the crystal.", "The magnetic order is undecided, since the lowest states are too close to rank with confidence. DFT often gives a metal weak moments that the real one lacks, so this one's may not be real."]}, "run_times": {"this_property": ["Our DFT code, r²SCAN single point with density of states (12 atoms, 405 k-points, 2,304-point k-mesh for the density of states, spin-polarised): 96 s on 16 vCPUs (AMD EPYC)."]}}